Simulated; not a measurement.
{"subject": "A step of wet etching: the Ge–Ge bond of Ge(GeH₃)(OH)₂–GeH₃, attacked in water by F⁻, with 1 further water molecule", "context": "The cluster is a free molecule that stands for one site of germanium, with no lattice to hold it. The etchant is met in ammonium fluoride and buffered HF. Clusters and etchants are crossed systematically, so this needn't be a workable etch, and one step's rate isn't a film's etch rate.", "cluster_smiles": "[OH][Ge:1]([OH])([GeH3])[GeH3:2]", "etchant_smiles": "[F-:3]", "numbered_atoms": "1 is the centre, 2 leaves it, and 3 or an atom like it attacks. Protons on N, O, S and halogens are free to move, so the names are of the starting forms.", "total_charge": -1, "method": {"search": "A learned potential (OrbMol-v2), with a correction for the solvent that we fitted to DFT, searched at random for the complexes, intermediates and saddles, with protons passing directly or by way of the other molecules. It kept only paths on which the named etchant breaks the named bond, though a water may bind the centre too, and which leave the cluster's other bonds whole. So an attack by another of the molecules, on another bond or on a capping group may be faster. Most of that search ran on a quicker network that we taught to copy the potential, which then refined the lowest. All structures are closed shells, so no path by way of radicals, or of the solid's own electrons and holes, was searched.", "structures_and_vibrations": "B3LYP-D4 in PySCF, in a C-PCM continuum of water with SMD's radii (but at least 2 Å for metals), then converged the lowest candidates, followed each saddle downhill to both its ends by relaxations in short steps, and gave the vibrations, by differences of its forces. Its basis is def2-SVP on H to F, and def2-TZVP on heavier atoms without the main groups' f functions, with diffuse functions on N, chalcogens and halogens. Every structure, vibration and energy here is from DFT or beyond. ", "energies": "Final energies are single points by PySCF, in the def2-TZVPD basis with density fitting, in SMD's continuum of water at 25 °C, with SMD18's radii for Br and I and at least 2 Å for each metal. Elements past Kr have def2's scalar-relativistic core potentials, and there is no other relativity, no spin–orbit coupling and no counterpoise correction. The second continuum is C-PCM, with 1.2 times the van der Waals radii (1.32 Å for H, and at least 2.4 Å for metals) and no surface tensions. The values in a vacuum are on the same structures. There most ions with two or more negative charges don't bind their last electrons, which only the basis holds in. CCSD(T) is a composite estimate of its basis limit in a vacuum, with ωB97M-V's solvation energy added: Hartree–Fock in quadruple zeta, MP2's correlation extrapolated from triple and quadruple zeta (both by PySCF), and Psi4's DLPNO-CCSD(T) less its local MP2 in triple zeta, with its normal cut-offs, but for a tight one on pairs and looser ones on triples. The bases are jun-cc-pV(n+d)Z for H, B to F and Al to Cl, cc-pwCVnZ for the d block, and aug-cc-pwCVnZ less its highest diffuse shell for the heavier p block, with core potentials from Cu on. The d block's outer cores and the heavier p block's d shells are correlated, and other cores are frozen. On 14 small reactions of ours, the local approximation was 0.014 eV (0.6% of their mean size) from canonical CCSD(T) on average, and at most 0.04 eV (3%), and bound every complex a little too weakly.", "charges_and_bond_orders": "Charges, Wiberg's bond orders (both in intrinsic atomic orbitals) and frontier levels are ωB97M-V's in SMD. Atoms are numbered by their lines in that point's own structure, and angles are in degrees.", "free_energies": "A free energy adds to each method's energy the zero-point and thermal terms of a rigid rotor and harmonic oscillator, with Grimme's free-rotor entropy for soft modes, at 1 mol/L. Each state is the lowest arrangement that was found for it, with no symmetry number or entropy of conformers, so values are for one bond. Changes of conformer and of hydrogen bonds, the moves of protons away from an intermediate's centre or within the reactants' and products' complexes, and a metal's uptake of water are all taken to be fast.", "barriers_and_rates": "The barrier is the largest rise in free energy along the path, from the separate reactants, their complex, or any intermediate that is reached before that rise's top. B3LYP-D4, with estimated thermal terms, judges which minima off the path are so reached. But where such a minimum seemed deep enough to raise the barrier, and its way in lay within about 30 kJ/mol of that top, ωB97M-V at 25 °C settles it for all methods. Every method's barrier is along the path that is lowest by ωB97M-V, which needn't be its own lowest. Rates are Eyring's, with no tunnelling or recrossing. The continuum is that of pure water at 25 °C at every temperature, which is a rough stand-in for a hot or concentrated bath, and its own entropy is counted in the energy. Bringing molecules together costs a gas's entropy here, so a barrier from the separate reactants probably grows too fast with temperature, by roughly 15 kJ/mol in 100 K, and these rates give no reliable activation energy."}, "known_errors": "These calculations missed their check against measurements, in every method. On 31 measured rates of molecules in water, ωB97M-V's barriers are 13 kJ/mol (17%) off on average, which is over a hundredfold in rate. It orders 49 of 53 clearly different pairs of molecules' rates rightly, but its differences are about as far off as the measured ones are large. Against 19 etch rates of Si, Ge and their compounds, each taken as one site's barrier, it's 27 kJ/mol (30%) off, and orders only 16 of 21 clear pairs rightly, so it doesn't predict selectivities. Its 22 activation energies are 30 kJ/mol (51%) too low on average. No molecule tested an oxidation, fluoride's attack on Si, or any bond of Si or Ge but Si–O, and nothing tested HfO₂, ZrO₂, a low-k film or any III–V compound but AlN. For bonds of Ge, ωB97M-V rightly makes SiGe slower than Si in TMAH, but with a barrier 40 kJ/mol (46%) too high. That of Ge in H₂O₂ is 57 (83%) too high, which wrongly makes it slower than Si there, though it really etches far faster. The continuum alone hydrates a small ion too weakly, so with few waters the separate reactants lie too high, by tens of kJ/mol where there are none, and the levels above them are too low. The barrier can still be much higher, with so little water to carry a proton or hydrate the group that leaves. In our own tests, three new searches in place of the one, with an earlier and less thorough way of following them up, moved 102 barriers by 4 kJ/mol (6%) on average, 13 of them by over 10, and by at most 26. Converging and vibrating the structures again in a triple-zeta basis on every atom moved 21 smaller cases' barriers by 1.2 kJ/mol (1.4%) on average, and by at most 4. The forces leave out the grid's response. Adding it, on a finer grid, moved 34 structures' free energies by 0.3 kJ/mol on average (0.4% of a typical barrier), and by at most 3.", "separate_reactants": {"about": "The zero of every level is the cluster alone at 1 mol/L, and the etchant together with its waters at 1 mol/L, each in the continuum.", "cluster": {"centre": "Ge2", "centre's_charge": 0.92, "centre's_neighbours": [{"atoms": "Ge2–Ge5", "group": "GeH₃, which leaves", "length_ang": 2.448, "bond_order": 0.93, "charge": 0.25}, {"atoms": "Ge2–O1", "group": "OH", "length_ang": 1.833, "bond_order": 0.74, "charge": -0.89, "hydrogen_bonds_accepted": 0, "angle_from_the_leaving_atom": 109}, {"atoms": "Ge2–O3", "group": "OH", "length_ang": 1.833, "bond_order": 0.74, "charge": -0.89, "hydrogen_bonds_accepted": 0, "angle_from_the_leaving_atom": 109}, {"atoms": "Ge2–Ge4", "group": "GeH₃", "length_ang": 2.439, "bond_order": 0.95, "charge": 0.28, "angle_from_the_leaving_atom": 123}], "highest_filled_eV": -9.224, "lowest_empty_eV": 0.907}, "etchant_with_its_waters": {"molecules": "F⁻ + H₂O", "highest_filled_eV": -10.599}}, "mechanism": "associative: the centre takes a new group, and the bond breaks afterwards", "lowest_path_found": [{"point": "the reactants' complex", "molecules": "Ge₃H₈O₂ + F⁻ + H₂O", "free_energy_at_25_C_kJ_per_mol": {"ωB97M-V": -1.3, "PBE0-D3(BJ)": -4.5, "r²SCAN-D4": -10.5, "LC-ωPBE-D3(BJ)": 1.7, "ωB97M-V in C-PCM": -7.9}, "energy_without_thermal_terms_by_ωB97M-V_kJ_per_mol": -51.7, "centre": "Ge2", "centre's_charge": 0.92, "centre's_neighbours": [{"atoms": "Ge2–Ge5", "group": "GeH₃, which leaves", "length_ang": 2.451, "bond_order": 0.92, "charge": 0.22}, {"atoms": "Ge2–O1", "group": "OH", "length_ang": 1.814, "bond_order": 0.78, "charge": -0.93, "hydrogen_bonds_accepted": 0, "angle_from_the_leaving_atom": 110}, {"atoms": "Ge2–O3", "group": "OH", "length_ang": 1.827, "bond_order": 0.75, "charge": -0.92, "hydrogen_bonds_accepted": 0, "angle_from_the_leaving_atom": 109}, {"atoms": "Ge2–Ge4", "group": "GeH₃", "length_ang": 2.439, "bond_order": 0.95, "charge": 0.27, "angle_from_the_leaving_atom": 119}]}, {"point": "saddle 1", "what": "Between the two ends of its descents, Ge2–F6 forms.", "unstable_mode_per_cm": "111i", "that_mode_mostly_changes": ["Ge2–F6"], "free_energy_at_25_C_kJ_per_mol": {"ωB97M-V": 18.6, "PBE0-D3(BJ)": 26.3, "r²SCAN-D4": 16.2, "LC-ωPBE-D3(BJ)": 28.0, "ωB97M-V in C-PCM": 11.2}, "energy_without_thermal_terms_by_ωB97M-V_kJ_per_mol": -28.9, "centre": "Ge2", "centre's_charge": 0.93, "centre's_neighbours": [{"atoms": "Ge2–Ge5", "group": "GeH₃, which leaves", "length_ang": 2.43, "bond_order": 0.94, "charge": 0.27}, {"atoms": "Ge2–O1", "group": "OH", "length_ang": 1.875, "bond_order": 0.66, "charge": -0.93, "hydrogen_bonds_accepted": 0, "angle_from_the_leaving_atom": 100}, {"atoms": "Ge2–O3", "group": "OH", "length_ang": 1.846, "bond_order": 0.7, "charge": -0.87, "hydrogen_bonds_accepted": 1, "angle_from_the_leaving_atom": 113}, {"atoms": "Ge2–Ge4", "group": "GeH₃", "length_ang": 2.429, "bond_order": 0.94, "charge": 0.27, "angle_from_the_leaving_atom": 127}, {"atoms": "Ge2–F6", "group": "F", "length_ang": 2.465, "bond_order": 0.14, "charge": -0.75, "hydrogen_bonds_accepted": 1, "angle_from_the_leaving_atom": 75}]}, {"point": "intermediate 1", "what": "an adduct", "molecules": "Ge₃H₈O₂F⁻ + H₂O", "free_energy_at_25_C_kJ_per_mol": {"ωB97M-V": 8.6, "PBE0-D3(BJ)": 15.0, "r²SCAN-D4": 3.5, "LC-ωPBE-D3(BJ)": 17.5, "ωB97M-V in C-PCM": -0.4}, "energy_without_thermal_terms_by_ωB97M-V_kJ_per_mol": -38.6, "centre": "Ge2", "centre's_charge": 0.99, "centre's_neighbours": [{"atoms": "Ge2–Ge5", "group": "GeH₃, which leaves", "length_ang": 2.445, "bond_order": 0.91, "charge": 0.21}, {"atoms": "Ge2–O1", "group": "OH", "length_ang": 1.948, "bond_order": 0.53, "charge": -0.91, "hydrogen_bonds_accepted": 1, "angle_from_the_leaving_atom": 98}, {"atoms": "Ge2–O3", "group": "OH", "length_ang": 1.843, "bond_order": 0.7, "charge": -0.9, "hydrogen_bonds_accepted": 0, "angle_from_the_leaving_atom": 116}, {"atoms": "Ge2–Ge4", "group": "GeH₃", "length_ang": 2.44, "bond_order": 0.92, "charge": 0.23, "angle_from_the_leaving_atom": 125}, {"atoms": "Ge2–F6", "group": "F", "length_ang": 2.052, "bond_order": 0.33, "charge": -0.73, "hydrogen_bonds_accepted": 0, "angle_from_the_leaving_atom": 86}], "imaginary_modes_counted_as_real_per_cm": ["55i"]}, {"point": "saddle 2", "what": "Between the two ends of its descents, Ge2–Ge5 breaks.", "unstable_mode_per_cm": "32i", "that_mode_mostly_changes": ["Ge2–Ge5"], "free_energy_at_25_C_kJ_per_mol": {"ωB97M-V": 61.3, "PBE0-D3(BJ)": 66.8, "r²SCAN-D4": 57.9, "LC-ωPBE-D3(BJ)": 85.3, "ωB97M-V in C-PCM": 51.2}, "energy_without_thermal_terms_by_ωB97M-V_kJ_per_mol": 15.4, "centre": "Ge2", "centre's_charge": 1.36, "centre's_neighbours": [{"atoms": "Ge2–Ge5", "group": "GeH₃, which leaves", "length_ang": 3.543, "bond_order": 0.11, "charge": -0.38}, {"atoms": "Ge2–O1", "group": "OH", "length_ang": 1.791, "bond_order": 0.78, "charge": -0.9, "hydrogen_bonds_accepted": 0, "angle_from_the_leaving_atom": 88}, {"atoms": "Ge2–O3", "group": "OH", "length_ang": 1.803, "bond_order": 0.75, "charge": -0.89, "hydrogen_bonds_accepted": 0, "angle_from_the_leaving_atom": 74}, {"atoms": "Ge2–Ge4", "group": "GeH₃", "length_ang": 2.436, "bond_order": 0.9, "charge": 0.27, "angle_from_the_leaving_atom": 77}, {"atoms": "Ge2–F6", "group": "F", "length_ang": 1.809, "bond_order": 0.57, "charge": -0.61, "hydrogen_bonds_accepted": 0, "angle_from_the_leaving_atom": 169}]}, {"point": "intermediate 2", "what": "an intermediate with the bond broken and a new group on the centre", "molecules": "Ge₂H₅O₂F + GeH₃⁻ + H₂O", "free_energy_at_25_C_kJ_per_mol": {"ωB97M-V": 55.7, "PBE0-D3(BJ)": 60.1, "r²SCAN-D4": 50.7, "LC-ωPBE-D3(BJ)": 79.4, "ωB97M-V in C-PCM": 47.2}, "energy_without_thermal_terms_by_ωB97M-V_kJ_per_mol": 17.0, "centre": "Ge2", "centre's_charge": 1.4, "centre's_neighbours": [{"atoms": "Ge2–Ge5", "group": "GeH₃, which leaves", "length_ang": 4.003, "bond_order": 0, "charge": -0.39}, {"atoms": "Ge2–O1", "group": "OH", "length_ang": 1.791, "bond_order": 0.77, "charge": -0.91, "hydrogen_bonds_accepted": 0, "angle_from_the_leaving_atom": 98}, {"atoms": "Ge2–O3", "group": "OH", "length_ang": 1.795, "bond_order": 0.76, "charge": -0.9, "hydrogen_bonds_accepted": 0, "angle_from_the_leaving_atom": 57}, {"atoms": "Ge2–Ge4", "group": "GeH₃", "length_ang": 2.439, "bond_order": 0.9, "charge": 0.27, "angle_from_the_leaving_atom": 76}, {"atoms": "Ge2–F6", "group": "F", "length_ang": 1.79, "bond_order": 0.6, "charge": -0.6, "hydrogen_bonds_accepted": 0, "angle_from_the_leaving_atom": 154}], "imaginary_modes_counted_as_real_per_cm": ["15i"]}, {"point": "saddle 3", "what": "Between the two ends of its descents, H9 moves from O3 to Ge5.", "unstable_mode_per_cm": "1377i", "that_mode_mostly_changes": ["O3–H9", "Ge5–H9"], "free_energy_at_25_C_kJ_per_mol": {"ωB97M-V": 79.9, "PBE0-D3(BJ)": 77.9, "r²SCAN-D4": 60.8, "LC-ωPBE-D3(BJ)": 93.1, "ωB97M-V in C-PCM": 70.6}, "energy_without_thermal_terms_by_ωB97M-V_kJ_per_mol": 56.8, "centre": "Ge2", "centre's_charge": 1.36, "centre's_neighbours": [{"atoms": "Ge2–Ge5", "group": "GeH₄, which leaves", "length_ang": 4.157, "bond_order": 0, "charge": -0.08}, {"atoms": "Ge2–O1", "group": "OH", "length_ang": 1.811, "bond_order": 0.75, "charge": -0.89, "hydrogen_bonds_accepted": 0, "angle_from_the_leaving_atom": 70}, {"atoms": "Ge2–O3", "group": "O", "length_ang": 1.75, "bond_order": 0.93, "charge": -0.94, "hydrogen_bonds_accepted": 2, "angle_from_the_leaving_atom": 42}, {"atoms": "Ge2–Ge4", "group": "GeH₃", "length_ang": 2.435, "bond_order": 0.92, "charge": 0.27, "angle_from_the_leaving_atom": 150}, {"atoms": "Ge2–F6", "group": "F", "length_ang": 1.818, "bond_order": 0.55, "charge": -0.62, "hydrogen_bonds_accepted": 0, "angle_from_the_leaving_atom": 101}], "other_changing_bonds": [{"atoms": "O3–H9", "length_ang": 1.29, "bond_order": 0.35}, {"atoms": "Ge5–H9", "length_ang": 1.801, "bond_order": 0.6}]}, {"point": "the products' complex", "molecules": "Ge₂H₆O₃F⁻ + GeH₄", "free_energy_at_25_C_kJ_per_mol": {"ωB97M-V": -11.3, "PBE0-D3(BJ)": 8.4, "r²SCAN-D4": -12.5, "LC-ωPBE-D3(BJ)": -0.8, "ωB97M-V in C-PCM": -14.9}, "energy_without_thermal_terms_by_ωB97M-V_kJ_per_mol": -53.5, "centre": "Ge2", "centre's_charge": 1.38, "centre's_neighbours": [{"atoms": "Ge2–Ge5", "group": "GeH₄, which leaves", "length_ang": 4.321, "bond_order": 0, "charge": 0.39}, {"atoms": "Ge2–O1", "group": "OH", "length_ang": 1.888, "bond_order": 0.59, "charge": -0.95, "hydrogen_bonds_accepted": 0}, {"atoms": "Ge2–O3", "group": "OH", "length_ang": 1.827, "bond_order": 0.7, "charge": -0.9, "hydrogen_bonds_accepted": 0}, {"atoms": "Ge2–Ge4", "group": "GeH₃", "length_ang": 2.439, "bond_order": 0.88, "charge": 0.19}, {"atoms": "Ge2–F6", "group": "F", "length_ang": 2.005, "bond_order": 0.36, "charge": -0.71, "hydrogen_bonds_accepted": 0}, {"atoms": "Ge2–O7", "group": "OH", "length_ang": 1.831, "bond_order": 0.69, "charge": -0.9, "hydrogen_bonds_accepted": 0}]}], "barrier": {"at_25_C_kJ_per_mol": {"ωB97M-V": 81.2, "PBE0-D3(BJ)": 82.5, "r²SCAN-D4": 71.3, "LC-ωPBE-D3(BJ)": 93.1, "ωB97M-V in C-PCM": 78.5}, "range_over_the_methods_kJ_per_mol": 21.8, "that_range_as_percent_of_ωB97M-V's_barrier": 27, "by_ωB97M-V_it_runs": "from the reactants' complex to saddle 3", "its_parts_by_ωB97M-V_kJ_per_mol": {"energy_in_a_vacuum": 66.7, "the_continuum": 41.8, "zero_point_energy": -22.0, "thermal_enthalpy": 2.7, "minus_T_times_entropy": -8.0}, "the_same_rise_by_the_structures'_B3LYP-D4_kJ_per_mol": 92.4}, "rates": [{"celsius": 25, "barrier_by_ωB97M-V_kJ_per_mol": 81.2, "log10_of_the_rate_per_second_with_1_mol_per_L_of_etchant": {"ωB97M-V": -1.4, "PBE0-D3(BJ)": -1.7, "r²SCAN-D4": 0.3, "LC-ωPBE-D3(BJ)": -3.5, "ωB97M-V in C-PCM": -1.0}, "log10_of_the_dilute_rate_constant_from_the_separate_reactants_by_ωB97M-V_L_per_mol_s": -1.2}, {"celsius": 80, "barrier_by_ωB97M-V_kJ_per_mol": 86.8, "log10_of_the_rate_per_second_with_1_mol_per_L_of_etchant": {"ωB97M-V": 0.0, "PBE0-D3(BJ)": 0.3, "r²SCAN-D4": 2.5, "LC-ωPBE-D3(BJ)": -1.9, "ωB97M-V in C-PCM": 1.4}}], "net_reaction": {"about": "That bond's reaction with the neutral reagent, between separate molecules in the continuum with no explicit water, each at 1 mol/L but for water, which is pure. Against eight measured equilibria, ωB97M-V's net reactions are 28 kJ/mol (109%) too favourable for the four in which HF replaces a borate's OH, and 6 (47%) off on average for the rest. Against the NBS tables (Wagman et al., J. Phys. Chem. Ref. Data 11, Suppl. 2, 1982), ωB97M-V in SMD hydrates a lone HF 14 kJ/mol (43%) too weakly, and a water 4 kJ/mol (16%) too strongly, which by itself makes the side with HF too high.", "smiles": "F + [OH][Ge]([OH])([GeH3])[GeH3] >> [GeH4] + [OH][Ge]([OH])([F])[GeH3]", "free_energy_at_25_C_kJ_per_mol": {"ωB97M-V": -57.6, "PBE0-D3(BJ)": -43.6, "r²SCAN-D4": -58.6, "LC-ωPBE-D3(BJ)": -52.6, "CCSD(T)": -48.6, "ωB97M-V in C-PCM": -55.9}, "energy_without_thermal_terms_by_ωB97M-V_kJ_per_mol": -48.8}, "other_saddles_or_held_points": {"about": "These are the structures' own B3LYP-D4 energies, with no thermal terms, above the reactants' complex. None is on the paths above.", "list": [{"between": ["the reactants' complex", "an adduct"], "is_a_saddle": true, "energy_kJ_per_mol": 87.5, "changing_bonds_ang": ["Ge–O 2.00", "F–H 1.12", "O–H 1.23"]}, {"between": ["an adduct", "a side reaction's product"], "is_a_saddle": true, "energy_kJ_per_mol": 92.5, "changing_bonds_ang": ["Ge–O 2.52", "O–H 1.67", "F–H 1.03", "O–H 1.38"]}, {"between": ["the reactants' complex", "a side reaction's product"], "is_a_saddle": true, "energy_kJ_per_mol": 123.3, "changing_bonds_ang": ["Ge–Ge 3.39", "F–H 1.00", "O–H 1.44"]}]}, "starts_in_the_search": 9073, "series": ["Ge–GeH₃, with OH or GeH₃ on the centre, in which what changes is the number of GeH₃ groups on the centre", "Ge(GeH₃)–GeH₃, with H or OH on the centre, in which what changes is the number of OH groups on the centre", "Ge(GeH₃)–GeH₃, with OH or F on the centre, in which what changes is the number of F groups on the centre", "M(OH)₂ with two M′H₃ groups, one of which leaves, in which what changes is the elements M and M′", "Ge(GeH₃)(OH)₂–GeH₃ with each etchant"], "structures_ang": {"the separate cluster": ["O -1.349 -1.132 1.211", "Ge -0.415 0.057 0.174", "O -1.645 1.314 -0.341", "Ge 1.050 1.229 1.732", "Ge 0.430 -1.097 -1.813", "H -1.805 -1.797 0.670", "H -2.152 1.022 -1.116", "H 0.211 1.858 2.860", "H 2.054 0.228 2.332", "H 1.812 2.332 0.977", "H 1.154 -0.086 -2.721", "H 1.410 -2.206 -1.389", "H -0.755 -1.722 -2.577"], "the reactants' complex": ["O 0.957 1.564 0.495", "Ge -0.209 0.182 0.635", "O -1.604 0.582 -0.474", "Ge -1.100 0.237 2.904", "Ge 0.852 -1.879 -0.162", "F 1.736 1.690 -1.940", "O -0.377 0.728 -2.956", "H 1.307 1.626 -0.450", "H -1.267 0.608 -1.405", "H 0.020 -0.102 3.906", "H -2.228 -0.802 3.045", "H -1.658 1.638 3.223", "H 1.231 -1.762 -1.652", "H 2.129 -2.168 0.654", "H -0.117 -3.067 0.009", "H -0.165 -0.172 -3.245", "H 0.491 1.098 -2.588"], "saddle 1": ["O 2.146 -0.355 1.333", "Ge 0.601 -0.125 0.295", "O 0.121 1.566 0.857", "Ge -1.029 -1.692 1.183", "Ge 1.590 -0.149 -1.924", "F -1.321 0.039 -1.241", "O -2.443 2.104 -0.246", "H 1.926 -0.484 2.269", "H 0.914 2.117 0.958", "H -1.310 -2.807 0.157", "H -2.346 -0.967 1.517", "H -0.500 -2.358 2.477", "H 1.211 1.137 -2.684", "H 1.085 -1.368 -2.719", "H 3.134 -0.232 -1.853", "H -1.679 2.295 0.328", "H -2.101 1.278 -0.706"], "intermediate 1": ["O -0.883 1.403 0.657", "Ge 0.519 0.542 -0.389", "O 0.984 2.171 -1.115", "Ge 1.748 -0.227 1.574", "Ge -0.899 -0.880 -1.783", "F 2.091 -0.183 -1.489", "O -2.162 -0.641 1.887", "H -1.532 1.829 0.076", "H 1.721 2.000 -1.723", "H 3.179 0.356 1.566", "H 1.874 -1.766 1.547", "H 1.079 0.170 2.909", "H -0.662 -0.588 -3.282", "H -0.565 -2.370 -1.543", "H -2.406 -0.688 -1.494", "H -1.713 0.124 1.434", "H -2.373 -1.252 1.166"], "saddle 2": ["O -0.339 -0.539 2.170", "Ge -0.509 1.028 1.319", "O -2.255 1.312 0.965", "Ge 1.238 1.770 -0.207", "Ge -1.198 -0.799 -1.637", "F -0.462 2.116 2.764", "O 1.268 -2.245 0.724", "H 0.255 -1.159 1.677", "H -2.432 0.822 0.136", "H 1.933 0.519 -0.757", "H 2.225 2.653 0.578", "H 0.549 2.567 -1.322", "H -0.126 -1.999 -1.568", "H -2.367 -1.742 -2.196", "H -0.714 -0.317 -3.084", "H 2.128 -1.820 0.575", "H 0.808 -2.168 -0.137"], "intermediate 2": ["O 1.615 -1.899 0.189", "Ge 1.507 -0.345 1.073", "O 0.321 -0.516 2.410", "Ge 1.432 1.695 -0.262", "Ge -2.407 0.338 0.582", "F 3.016 -0.461 2.029", "O -0.272 -1.815 -1.806", "H 0.966 -1.910 -0.561", "H -0.575 -0.266 2.048", "H 2.830 1.911 -0.860", "H 1.037 2.843 0.675", "H 0.383 1.472 -1.357", "H -2.344 -0.362 -0.869", "H -2.574 1.808 -0.030", "H -3.980 0.085 0.743", "H -1.001 -1.273 -1.438", "H 0.046 -1.305 -2.567"], "saddle 3": ["O 1.234 -0.023 -1.739", "Ge -0.405 -0.451 -1.098", "O -0.362 -0.583 0.646", "Ge -2.130 0.891 -2.172", "Ge 2.448 -0.936 1.887", "F -0.580 -2.159 -1.694", "O -1.945 1.221 1.880", "H 1.940 -0.311 -1.136", "H 0.802 -0.740 1.181", "H -1.966 2.339 -1.689", "H -1.946 0.796 -3.694", "H -3.492 0.324 -1.749", "H 3.610 -0.833 0.828", "H 2.826 -2.289 2.592", "H 2.948 0.100 2.960", "H -1.637 2.087 1.574", "H -1.345 0.569 1.424"], "the products' complex": ["O -1.947 -0.458 -0.678", "Ge -1.153 0.238 0.888", "O -2.836 0.569 1.519", "Ge 0.245 2.008 -0.037", "Ge 1.810 -1.600 -1.664", "F -0.532 0.846 2.695", "O -0.469 -1.396 1.353", "H -1.258 -0.695 -1.317", "H -2.741 0.939 2.410", "H 0.371 1.899 -1.571", "H -0.389 3.375 0.303", "H 1.656 1.967 0.581", "H 2.936 -1.720 -2.708", "H 0.524 -1.130 -2.366", "H 1.567 -2.973 -1.014", "H 0.002 -1.290 2.194", "H 2.212 -0.579 -0.589"]}, "run_times": ["search by a learned potential (OrbMol-v2) plus a model of solvation, 2 runs (13 to 17 atoms): 85 to 1,378 s each on 16 vCPUs (AMD EPYC, Intel Xeon).", "convergence of saddles, with the descents to their ends, by B3LYP-D4 in C-PCM water, in PySCF, 8 runs (17 atoms): 279 to 1,720 s each on 8 vCPUs (AMD EPYC, Intel Xeon).", "relaxation of the lowest candidates by B3LYP-D4 in C-PCM water, in PySCF, 4 runs (17 atoms): 219 to 339 s each on 8 vCPUs (AMD EPYC).", "vibrations by B3LYP-D4 in C-PCM water, in PySCF, 8 runs (13 to 17 atoms): 180 to 432 s each on 16 vCPUs (AMD EPYC, Intel Xeon).", "def2-TZVPD single points in PySCF, in four functionals in SMD water, and in ωB97M-V also in C-PCM and a vacuum, 14 runs (2 to 17 atoms): 11 to 446 s each on 4 vCPUs (AMD EPYC).", "relaxation of the lowest candidates by B3LYP-D4 in C-PCM water, in PySCF, 5 runs (2 to 13 atoms): 12 to 264 s each on 4 vCPUs (AMD EPYC).", "search by a learned potential (OrbMol-v2) plus a model of solvation, 4 runs (2 to 10 atoms): 11 to 206 s each on 4 vCPUs (AMD EPYC).", "vibrations by B3LYP-D4 in C-PCM water, in PySCF, 4 runs (2 to 10 atoms): 7 to 180 s each on 4 vCPUs (AMD EPYC)."]}